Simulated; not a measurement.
{"formula": "KBaVS4", "space_group": "P2_1/m", "property": "orbital make-up of the electronic states", "method": {"name": "r²SCAN+rVV10, with Löwdin's projections of the states", "program": "our DFT code", "known_error": "In our tests on 61 crystals, our DFT code and VASP agreed within 0.05 eV on a centre and 1 point on a share nine times in ten, but another choice of orbitals often changes a share by 10 to 60% of itself, and typically moves a centre by 0.1 eV, or by 0.3 for an early metal's d and 0.7 for a metal's p."}, "notes": ["Our DFT code projects the states on free atoms' orbitals, made orthogonal by Löwdin's method, and our own script averages over energy, so counts and shares are approximate.", "A shell's centre is the mean energy of the middle 80% of its filled states, over all its element's atoms, and its marks are the means around their 10% and 90% points. Its count includes its share of the bonds, so a formally empty shell has one too.", "Energies are from the valence-band top, and states are counted down to −17 eV. A shell may have gaps between its marks, so its centre is a mean and needn't be a level. Weight in a distant band can pull a mark far out, and the centre too.", "The shares of the highest filled and the lowest empty state are means over any states that are degenerate with them. Those within 0.3 eV can differ, since a flatter band nearby can outweigh that state.", "The rest of the states lies in shells that aren't named, such as most elements' outer s, or in no orbital, as between the atoms. Most metals' empty p shells aren't projected on, so their neighbours' counts and shares take in part of that weight.", "The empty d shell of Ba is projected on for the shares, and not for the counts.", "The d shell of Ba is wide enough to take in part of the neighbours' states, so its weight in the filled states can be too high.", "These states are calculated without spin–orbit coupling, which would split Ba 5p.", "The remaining notes are on the crystal's structure and ground state.", "The gap in r²SCAN+rVV10 is typically 20 to 30% too narrow, by our tests."], "values": {"filled_shells": {"K 3p": {"electrons_per_atom": 6.0, "centre_eV": -12.79, "lower_mark_eV": -12.9, "upper_mark_eV": -12.5}, "Ba 5p": {"electrons_per_atom": 6.0, "centre_eV": -11.85, "lower_mark_eV": -12.6, "upper_mark_eV": -10.9}, "V 3d": {"electrons_per_atom": 3.7, "centre_eV": -2.3, "lower_mark_eV": null, "upper_mark_eV": -1.7}, "S 3p": {"electrons_per_atom": 4.8, "centre_eV": -1.77, "lower_mark_eV": -2.9, "upper_mark_eV": -0.5}}, "shares_within_0.3_eV_of_the_valence_band_top_percent": {"S 3p": 94, "Ba 5d": 3, "V 3d": 2, "the rest": 2}, "shares_within_0.3_eV_of_the_conduction_band_bottom_percent": {"V 3d": 68, "S 3p": 22, "Ba 5d": 4, "the rest": 5}, "shares_of_the_highest_filled_state_percent": {"S 3p": 96, "V 3d": 2, "Ba 5d": 1, "the rest": 1}, "shares_of_the_lowest_empty_state_percent": {"V 3d": 71, "S 3p": 18, "Ba 5d": 5, "the rest": 6}}, "structure": {"cell": {"a": 6.746, "b": 6.68, "c": 8.927, "beta": 108.29}, "sites": [["K", "2e", 0.1874, 0.25, 0.4183], ["Ba", "2e", 0.2777, 0.25, 0.9626], ["V", "2e", 0.6862, 0.25, 0.7828], ["S", "2e", 0.8447, 0.25, 0.036], ["S", "2e", 0.9011, 0.25, 0.6508], ["S", "4f", 0.5147, 0.0037, 0.2723]], "relaxed_in": "r²SCAN+rVV10", "starting_structure": "a calculated one from the Alexandria database"}, "ground_state": {"method": "r²SCAN+rVV10", "program": "our DFT code", "energy_above_hull_meV_per_atom": 0, "magnetic_order": "none"}, "notes_on_the_results": {"notes": ["Part of V 3d lies far down, among the s bands, which pull its lower mark down to −5.4 eV, so that isn't given as a value.", "The highest energy at which K 3p holds most of the states is −12.70 eV, with no empty range between that and the next filled states. The highest energy at which Ba 5p holds most of the states is −11.75 eV, with no empty range between that and the next filled states."]}, "run_times": {"this_property": ["Our DFT code, r²SCAN+rVV10 single point with density of states, 2 runs (14 atoms, 48 k-points, 567-point k-mesh for the density of states): 24 to 42 s each on 16 vCPUs.", "Of these, the runs added for the analysis of the shells (methods run: r²SCAN+rVV10) used 6.4 vCPU-minutes.", "Of these, the runs added for the analysis of the band edges (methods run: r²SCAN+rVV10) used 11 vCPU-minutes.", "A calculation may also rest on runs that weren't added for it."]}}